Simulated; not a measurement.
{"formula": "Li3UO4", "space_group": "I4/mmm", "property": "lattice thermal conductivity", "of": {"temperature_K": 300}, "method": {"name": "the phonons' Boltzmann equation with three-phonon, four-phonon and isotope scattering but none by spins, and wave-like tunnelling between branches, on forces from r²SCAN+U", "program": "The DFT code, phono3py 4.13 and FourPhonon 1.3, with our own scripts for the force constants", "known_error": "In our tests near 300 K, some in PBEsol, crystals that were too anharmonic for this method or had imaginary modes came out at 0.3 to 4 times the measured value."}, "notes": ["The crystal is taken as perfectly ordered, and any mixing of its elements on one kind of site, as in a solid solution, would usually lower the conductivity, and greatly if their masses differ widely.", "An element's sites are numbered in the order in which the structure lists them.", "Wavevectors q are in the reciprocal axes of the conventional cell.", "The vibrations are calculated without spin–orbit coupling, which can shift them with such heavy atoms.", "The remaining notes are on the crystal's structure and ground state.", "The ground state's moments on uranium are the spins alone, without the orbital moments that spin–orbit coupling brings. The real moments on uranium, and their order, may be quite different, or they may vanish.", "In our tests on UO₂, CeO₂ and CeF₃, the gap in r²SCAN+U was about 1 to 3 eV too narrow (against the measured gaps in Chen and Kaltsoyannis, J. Phys. Chem. C 126, 11426, 2022; Lukens et al., Chemical Science, 2023; and Itoh et al., Journal of Luminescence, 2009).", "With spin–orbit coupling a gap in r²SCAN+U is usually too narrow, so it needn't be nearer the real one than the gap without.", "r²SCAN+U can choose the wrong magnetic order, or give one to a crystal that really has none."], "caution": "Some of these results are doubtful; see the notes after them.", "structure": {"cell": {"a": 4.473, "c": 8.368}, "sites": [["Li", "2a", 0, 0, 0], ["Li", "4d", 0, 0.5, 0.25], ["U", "2b", 0, 0, 0.5], ["O", "4c", 0, 0.5, 0], ["O", "4e", 0, 0, 0.2601]], "relaxed_in": "r²SCAN+U (U = 1 eV on uranium)", "starting_structure": "a calculated one from the Materials Project"}, "values": {"conductivity_W_per_m_K": null}, "ground_state": {"method": "r²SCAN+U", "program": "dft", "energy_above_hull_meV_per_atom": 0, "magnetic_order": "antiferromagnetic"}, "notes_on_the_results": {"notes": ["The conductivity isn't settled, since at 300 K the calculated widths of its phonons are on average 28.5% of their frequencies, counting none as over 100%, and we trust this perturbation theory only up to 8%. Without four-phonon scattering, whose calculated rates are unsure once they are so high, the mean width would be 8.7%. The fitted force constants give no imaginary phonon.", "The solution itself came to 1.95 W/(m K), as a mean over directions. That and the figures below may be far off, and count as no values. In our tests, crystals that were too anharmonic mostly came out at 0.4 to 0.9 times their measured conductivities, but CuI at 4 times. The force constants were fitted to the forces in 48 randomly displaced supercells, with Born charges found by perturbation theory with PBEsol+U, on the crystal as relaxed in that, with a U of 4 eV on uranium.", "By direction, the solution came to 2.11 W/(m K) in the plane of a and b, and 1.62 along c.", "The forces are those of the antiferromagnetic state that was calculated, at 0 K. Its spins or orbitals then have less symmetry than the crystal, so the fit averages the force constants over their domains, and misses the harmonic forces by 0.9%. Heat that the spins carry is left out, and so is their scattering of phonons. That scattering would lower the lattice's part, above all where the spins are disordered. In our test at 300 K, MnF₂, MnO and MnTe, and NiO and Fe₂O₃ with a U, came out at 0.7 to 1.4 times their measured conductivities, but Cr₂O₃ at 3.4 times.", "The heat capacity is 3.21 MJ/(m³ K). In displacements as large as classical thermal motion's, the cubic forces are 15% of the harmonic ones. The strongest bonds set that figure, which says little of a loosely held atom. Over all the modes, most of which carry little heat, the phonons' widths are on average 28.5% of their frequencies, and would be 8.7% without four-phonon scattering. Four-phonon collisions make 31% of the scattering of those that carry the heat.", "Half of the heat is carried by phonons below 59 cm⁻¹, and nine tenths below 362, in a spectrum that reaches 769. Half is carried by free paths of over 11 nm, in modes that hold 0.51% of the heat capacity. Half is carried by phonons that are faster than 3.0 km/s, and half by those that live longer than 2.9 ps. These medians follow whichever modes still carry the heat, so more scattering can raise them.", "By frequency, in steps of 100 cm⁻¹ from zero, the shares of the heat are 73, 9, 5, 5, 2 and 4%, with 3% above 600. By branch, counted from the lowest at each wavevector, the first 6 carry 11, 47, 24, 0, 0 and 0%, and the other 18 together 18%.", "These are the 8 modes with the largest shares of the heat on this mesh of 1,210 wavevectors, each with its number of equivalent wavevectors, its frequency, speed and lifetime, and their joint share: branch 2 at q = (1/11, 0, 0), ×4, 22 cm⁻¹, 3.1 km/s, 40 ps, 7.7%; branch 2 at q = (1/11, 0, 1/5), ×8, 33 cm⁻¹, 3.0 km/s, 17 ps, 5.8%; branch 3 at q = (1/11, 0, 0), ×4, 40 cm⁻¹, 5.7 km/s, 8.0 ps, 5.0%; branch 3 at q = (1/11, 1/11, 0), ×4, 54 cm⁻¹, 5.3 km/s, 8.1 ps, 3.9%; branch 2 at q = (0, 0, 1/5), ×2, 25 cm⁻¹, 3.0 km/s, 24 ps, 2.7%; branch 1 at q = (0, 0, 1/5), ×2, 25 cm⁻¹, 3.0 km/s, 24 ps, 2.7%; branch 2 at q = (2/11, 0, 1/5), ×8, 49 cm⁻¹, 2.8 km/s, 11 ps, 2.5%; branch 2 at q = (2/11, 1/11, 1/5), ×16, 56 cm⁻¹, 3.1 km/s, 4.5 ps, 2.4%. The modes nearest Γ also stand for the longer waves that the mesh misses, so their shares, and those of the lowest frequencies, depend on the mesh. The four-phonon rates are sampled at random, so the lifetime and share of a mode that is scattered mostly that way can be far off.", "It would be 42% higher without four-phonon scattering, the same with one isotope of each element, and the same by relaxation times. Tunnelling between modes gives 26% of it, or 0.51 W/(m K), which is left out of the shares of the heat above. Our own correction for the longest sound waves, which phono3py's mesh samples poorly, gives 11% of the conductivity. In grains of 100 nm, whose walls scatter every phonon, it is 1.67 W/(m K), or 86% as much. That includes 0.51 W/(m K) of tunnelling, which was calculated again with the walls' scattering added to the modes' widths. Of the heat in those grains, tunnelling aside, half is carried below 73 cm⁻¹ and nine tenths below 428, and the lowest three branches carry 77%. With tunnelling, the conductivity within such a grain is 1.80 W/(m K) along a, 1.80 along b and 1.39 along c. Tunnelling isn't calculated again for the mean values without four-phonon scattering and with one isotope of each element, but is held at 0.51 W/(m K).", "By the fitted force constants, the lowest optical mode at Γ is 164 cm⁻¹, moving the atoms mostly perpendicular to c, with 74% of its kinetic energy on O (39% on O1 and 35% on O2) and 21% on Li (14% on Li1); and the lowest mode of the waves that double the cell, at q = (1/2, 0, 1/2), is 63 cm⁻¹, moving the atoms mostly along c, with 74% of its kinetic energy on U and 16% on O. A mode can be low because its atoms are heavy, so these shares needn't show which atom is held most loosely.", "At 300 K its phonons are strongly damped. Heat then also shifts their frequencies, which is left out, and can change the value by a third or more.", "A separate calculation of its harmonic spectrum, by frozen waves, found no imaginary mode at its own wavevectors."]}, "run_times": {"this_property": ["Drawing of randomly displaced supercells: 2 s on 4 vCPUs (AMD EPYC).", "r²SCAN+U single point, 50 runs (spin-polarised): from 35 s (48 atoms, 2×2×2 k-mesh) to 2.9 min (80 atoms, 12 k-points) on 16 vCPUs (AMD EPYC), summing to 61 min.", "r²SCAN+U single point, 2 runs (48 atoms, 4 k-points, spin-polarised): 66 to 68 s each on 4 vCPUs (AMD EPYC).", "PBEsol+U single point, 5 runs (16 atoms, spin-polarised): from 6 s (60 k-points) to 15 s (216 k-points) on 4 vCPUs (AMD EPYC), summing to 43 s.", "PBEsol+U search for the lowest filling of the orbitals, 2 runs (16 atoms, 3×3×3 k-mesh, spin-polarised, light settings): 4 to 5 s each on 4 vCPUs (AMD EPYC).", "PBEsol+U relaxation (16 atoms, 60 k-points, spin-polarised, 5 steps): 20 s on 4 vCPUs (AMD EPYC).", "PBEsol+U single point with band energies (16 atoms, 216 k-points, bands at 76 k-points, spin-polarised): 10 s on 16 vCPUs (AMD EPYC).", "PBEsol+U single point with band energies (16 atoms, 216 k-points, bands at 8 k-points, spin-polarised): 16 s on 4 vCPUs (AMD EPYC).", "PBEsol+U DFPT permittivity and Born charges with their ground state (16 atoms, 60 k-points, spin-polarised): 63 s on 16 vCPUs (AMD EPYC).", "phono3py and FourPhonon, phonon Boltzmann transport with three-phonon scattering and randomly sampled four-phonon processes, after a fit of force constants to given forces (8 atoms, 1,210 three-phonon q-points): 2.9 min on 16 vCPUs (AMD EPYC).", "Together these used 18 vCPU-hours."]}}